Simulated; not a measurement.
{"formula": "AlTiN2", "space_group": "P4/mmm", "property": "orbital make-up of the electronic states", "method": {"name": "r²SCAN, with Löwdin's projections of the states", "program": "our DFT code", "known_error": "In our tests on 61 crystals, our DFT code and VASP agreed within 0.05 eV on a centre and 1 point on a share nine times in ten, but another choice of orbitals often changes a share by 10 to 60% of itself, and typically moves a centre by 0.1 eV, or by 0.3 for an early metal's d and 0.7 for a metal's p."}, "notes": ["Our DFT code projects the states on free atoms' orbitals, made orthogonal by Löwdin's method, and our own script averages over energy, so counts and shares are approximate.", "A shell's centre is the mean energy of the middle 80% of its filled states, over all its element's atoms, and its marks are the means around their 10% and 90% points. Its count includes its share of the bonds, so a formally empty shell has one too.", "What a shell has below the lowest energy that is counted, as in the 2s bands of N, O and F, is left out, so its count can be short.", "Energies are from the Fermi level, and states are counted down to −12 eV. A shell may have gaps between its marks, so its centre is a mean and needn't be a level. Weight in a distant band can pull a mark far out, and the centre too.", "Densities of states are of both spins, and are converged to about 5%, except beside narrow peaks and in dips. Those at the Fermi level are averaged over about 0.1 eV, so beside a steep edge they take in its tail.", "The rest of the states lies in shells that aren't named, such as most elements' outer s, or in no orbital, as between the atoms. Most metals' empty p shells aren't projected on, so their neighbours' counts and shares take in part of that weight."], "caution": "The crystal's structure or ground state is in some doubt; see the notes after the results.", "values": {"filled_shells": {"Al 3p": {"electrons_per_atom": 0.8, "centre_eV": -7.34, "lower_mark_eV": -9.2, "upper_mark_eV": -5.1}, "Ti 3d": {"electrons_per_atom": 2.5, "centre_eV": -4.33, "lower_mark_eV": -8.1, "upper_mark_eV": -0.3}, "N 2p": {"electrons_per_atom": 4.4, "centre_eV": -5.91, "lower_mark_eV": -8.7, "upper_mark_eV": -4.1}}, "states_at_the_fermi_level_per_eV_per_atom": 0.25, "mean_states_per_eV_per_atom_in_ranges_from_the_fermi_level": {"−1.5 to 0 eV": 0.15, "−0.3 to 0 eV": 0.23, "0 to 0.3 eV": 0.29, "0 to 1.5 eV": 0.55}, "shares_at_the_fermi_level_percent": {"Ti 3d": 83, "N 2p": 11, "the rest": 5}, "states_at_the_fermi_level_per_eV_per_atom_of_its_element": {"Al 3p": 0.002, "Ti 3d": 0.84, "N 2p": 0.056}}, "structure": {"cell": {"a": 2.927, "c": 4.204}, "sites": [["Al", "1a", 0, 0, 0], ["Ti", "1d", 0.5, 0.5, 0.5], ["N", "1b", 0, 0, 0.5], ["N", "1c", 0.5, 0.5, 0]], "relaxed_in": "r²SCAN", "starting_structure": "an ordered model of a disordered alloy, made by putting other elements into a structure from the Materials Project or the Crystallography Open Database and relaxing it with the learned potential PET-OMat"}, "ground_state": {"method": "r²SCAN", "program": "our DFT code", "energy_above_hull_meV_per_atom": 267, "magnetic_order": "none"}, "notes_on_the_results": {"notes": ["Within 1.5 eV of the Fermi level the density of states, per eV and atom and averaged over about 0.1 eV, is highest (0.95) at +1.40 eV. Within 1.5 eV of the Fermi level it is lowest (0.068) at the lower end of that range.", "The remaining notes are on the crystal's structure and ground state.", "Another structure of this formula, one from the Materials Project in space group R-3m, lies 50 meV per atom below the crystal."]}, "run_times": {"this_property": ["Our DFT code, r²SCAN single point with density of states (4 atoms, 1,296 k-points, 7,744-point k-mesh for the density of states): 8 s on 4 vCPUs (AMD EPYC)."]}}